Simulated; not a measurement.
{"formula": "Ca12Al14O33", "space_group": "I-4", "property": "relaxed structure and ground state", "method": {"name": "RPBE", "program": "dft", "in_general": "The crystal is relaxed with density functional theory in a plane-wave PAW code, using RPBE, a GGA functional, with spin. DFT starts from a learned potential's guess (PET-MAD or PET-OMat) where that lies near the starting structure, and from the starting structure too where the guess goes far. A few collinear magnetic orders are tried wherever a moment survives, and the relaxation keeps the starting symmetry unless such an order lowers it. All this is at 0 K, for perfectly ordered crystals, without zero-point energy, spin–orbit coupling, a Hubbard U or long-range dispersion forces.", "caveats": ["The real crystal has an extra oxide ion in a sixth of its cages, at random. This is an ordered model of it."]}, "values": {"volume_Å3_per_atom": 15.38, "density_g_per_cm3": 2.54, "formation_energy_eV_per_atom": -2.874, "band_gap_eV": 2.11, "least_direct_gap_eV": 2.11, "magnetic_order": "none"}, "structure": {"cell": {"a": 12.234, "c": 12.126}, "sites": [["Ca", "4e", 0, 0, 0.3248], ["Ca", "4f", 0, 0.5, 0.5141], ["Ca", "8g", 0.1116, 0.2464, 0.1234], ["Ca", "8g", 0.1356, 0.7532, 0.6236], ["Al", "2a", 0, 0, 0], ["Al", "2c", 0, 0.5, 0.25], ["Al", "8g", 0.0167, 0.7695, 0.8569], ["Al", "8g", 0.018, 0.7299, 0.3926], ["Al", "8g", 0.1259, 0.2505, 0.6256], ["O", "2b", 0, 0, 0.5], ["O", "8g", 0.0351, 0.1929, 0.7232], ["O", "8g", 0.0371, 0.308, 0.5252], ["O", "8g", 0.0575, 0.597, 0.3411], ["O", "8g", 0.0593, 0.8933, 0.9209], ["O", "8g", 0.0669, 0.3174, 0.9361], ["O", "8g", 0.0696, 0.1951, 0.3078], ["O", "8g", 0.1475, 0.7116, 0.8167], ["O", "8g", 0.1532, 0.7798, 0.4267]], "relaxed_in": "RPBE", "starting_structure": "a calculated one from the Alexandria database", "before_relaxation": {"space_group": "I-4", "cell": {"a": 12.117, "c": 12.015}, "sites": [["Ca", "4e", 0, 0, 0.3227], ["Ca", "4f", 0, 0.5, 0.5141], ["Ca", "8g", 0.1116, 0.2468, 0.1232], ["Ca", "8g", 0.1354, 0.7535, 0.6234], ["Al", "2a", 0, 0, 0], ["Al", "2c", 0, 0.5, 0.25], ["Al", "8g", 0.0167, 0.7694, 0.857], ["Al", "8g", 0.0179, 0.7304, 0.3927], ["Al", "8g", 0.1258, 0.2504, 0.6257], ["O", "2b", 0, 0, 0.5], ["O", "8g", 0.0352, 0.1921, 0.7234], ["O", "8g", 0.037, 0.3082, 0.5253], ["O", "8g", 0.0578, 0.5972, 0.3412], ["O", "8g", 0.0599, 0.8933, 0.9209], ["O", "8g", 0.0672, 0.3179, 0.9366], ["O", "8g", 0.0697, 0.1941, 0.3074], ["O", "8g", 0.1475, 0.7116, 0.8161], ["O", "8g", 0.1533, 0.7797, 0.4272]]}}, "notes_on_the_results": {"notes": ["Relaxed Ca₁₂Al₁₄O₃₃: space group I-4, 59 atoms in the primitive cell, 15.38 Å³ per atom, 2.54 g/cm³", "Neighbours: Ca1 has 5 O (1 at 2.12, 2 at 2.47 and 2 at 2.54 Å) [distorted CaO₅ square pyramid]. Ca2, Ca3 and Ca4 have 6 O at 2.35 to 2.58 Å [distorted CaO₆ trigonal prism]. Al1, Al2, Al3, Al4 and Al5 have 4 O at 1.75 to 1.82 Å [AlO₄ tetrahedron, angles 98 to 121°]. O1 has 2 Ca at 2.12 Å (180° apart). O2, O3, O4, O8 and O9 have 2 Al at 1.77 to 1.82 Å (136 to 139° apart) and 2 Ca at 2.40 to 2.58 Å. O5 has 2 Al at 1.78 Å (138° apart) and 1 Ca at 2.35 Å. O6 and O7 have 1 Al at 1.75 to 1.76 Å and 3 Ca at 2.38 to 2.54 Å. The shortest Ca–Al distance is 3.16 Å, Al–Al 3.31 Å and Ca–Ca 3.50 Å.", "Formation energy: −2.874 eV per atom, from fcc Ca (space group Fm-3m), fcc Al (space group Fm-3m) and O₂ molecules.", "Magnetism: no moments survive from a start with parallel spins.", "Band gap (RPBE): 2.11 eV, direct, at Γ."]}, "run_times": {"this_calculation": ["The learned potential PET-MAD, first guess at the structure, which DFT may not use (59 atoms): 22 s on 4 vCPUs (AMD EPYC).", "RPBE single point, 2 runs (59 atoms): 13 s (16 k-points, spin-polarised) and 33 s (45 k-points) on 16 vCPUs (AMD EPYC).", "RPBE relaxation (59 atoms, 16 k-points, 6 steps): 17 s on 16 vCPUs (Intel Xeon).", "RPBE single point with band energies, 2 runs (59 atoms, 16 k-points): 11 s (bands at 3 k-points) and 31 s (bands at 14 k-points) on 16 vCPUs (AMD EPYC).", "Together these used 29 vCPU-minutes."]}}